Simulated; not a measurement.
{"material": "amorphous SiO₂/largely crystalline HfO₂ with an oxide layer of 50% Pa and 50% Ti, at 3.6×10¹⁴ cations/cm²", "family": "thinner and thicker dipole layers between amorphous silica and largely crystalline hafnia", "design": {"dopant": "Pa", "codopant": "Ti", "share": 50, "cations": 4}, "added_cations_1e14_per_cm2": {"Pa": 1.81, "Ti": 1.81}, "method": "Learned potentials made this structure. NEP89 quenched the two films, and PET-MAD relaxed them, and then, with every mass set to 25 u, melted the middle of the stack at 5000 K, held it at 3200 K for 4.5 ps, cooled it to 1400 K in 9 ps and then to 100 K, and relaxed it. r²SCAN at 500 eV (PAW, Γ point, dipole correction) then relaxed it for up to 12 steps, towards 0.12 eV/Å. Atoms tagged 0 stayed where the potentials put them, and those tagged 2 moved as one body. The undoped stacks' and crystalline oxides' values were calculated beforehand in the DFT code, with the same PAW files. A threshold shift is the vacuum step of a blank, which is the same stack with a layer of HfO₂, less this stack's. The blank's layer has as many cations as this one. What HSE06 adds to the blank is taken from a blank with eight. No cell was tested for whether bonds still join the silica to the hafnia.", "check_against_measurements": "At this dose the method failed its check. With La, Al and Y, mean shifts from the blank were 0.165 V off, where predicting no shift gives 0.166, though the three came out in the measured order. From the stack with no layer, which wasn't the check's zero, they were 0.05 V off. The measured values were interpolated or scaled from other doses, and the other elements and quantities are unchecked at this one. No measured shift was compared for Pa. Measured with Ti alone, in other stacks: about +0.25 V for 1 nm of its oxide (Maeng et al., Applied Physics Letters 96, 082905, 2010).", "limits": "There is no silicon channel, gate metal or fixed charge, and the layer was put at the interface by hand. The potentials have no explicit long-range electrostatics. PET-MAD's energies favour large dipoles more than r²SCAN's do, so it probably exaggerates differences between layers. The slab's free faces can set its gap. The melt's height is fixed by an assumed volume for each oxide, which the added thickness mostly repeats.", "note": "This is one small glass. Its step scatters from glass to glass by 0.6 to 1.2 V, depending on the layer, so only the mean of many is a prediction. A state's shares are as the DFT code divides it among the atoms, and another division would give other shares.", "zero_of_the_shifts": "The blank only adds HfO₂ to HfO₂, which should shift nothing, yet its vacuum step lies 0.21 ± 0.05 V from that of the stack with no layer, for an unknown cause. So the zero of these shifts is unsure by about that much, and those from the blank were mostly more negative than the measured ones. This layer's mean shift is negative from the blank and positive from the stack with no layer, so the calculation doesn't show which way it moves a threshold.", "threshold_shift_of_all_cells_V": {"mean": -0.113, "standard_error": 0.058, "cells": 128, "mean_from_the_stack_with_no_layer": 0.1}, "r2SCAN": {"vacuum_step_hafnia_less_silica_eV": -0.717, "slab_gap_eV": 2.572, "highest_filled_state_shares": {"O": 0.95, "Si": 0.0, "Hf": 0.05, "Pa": 0.0, "Ti": 0.0}, "lowest_empty_state_shares": {"O": 0.1, "Si": 0.0, "Hf": 0.0, "Pa": 0.89, "Ti": 0.01}, "threshold_shift_V": -1.202, "largest_force_left_eV_per_angstrom": 0.958, "dopants": {"Pa": {"effective_coordination_number": 5.81, "oxygen_bond_angstrom": 2.212, "share_of_its_oxygens_on_Si": 0.42, "share_of_its_oxygens_on_Hf": 0.67}, "Ti": {"effective_coordination_number": 3.53, "oxygen_bond_angstrom": 1.813, "share_of_its_oxygens_on_Si": 0.44, "share_of_its_oxygens_on_Hf": 0.44}}, "Si_O_Si_bridges": 43, "oxygens_on_one_Si": 10, "O_O_bonds": 0}, "structure_from_the_learned_potentials": {"cell_angstrom": [10.5, 10.5, 28.0], "elements": "O O O O O O O O Si O Si O O O Si O Si O O Si O Si O O Si Si Si O O O Si O O O Si O Si O O O Si O O O O O O O O Si Si Si Si O Si O O O O Si O O Si O Si O Si O O O Si Si Hf O O Hf Hf O O O O Hf O O O O O Hf O Hf O O O O Hf O O Hf O Hf O Hf O O O O O O Hf O O O O Hf Hf Hf O Hf O O Hf O O O Hf O Hf O O O Hf Hf O O Hf O Hf O O O Hf O Hf O O O O O Pa Ti O O O Ti O Pa O", "tags": "0010101011011011001010000001111001010101011010001010001011110011101010112121222212122121111211212112121222112222121121221121221221221121111212111111111111111", "positions_angstrom": [[5.346, 7.885, 5.576], [6.791, 5.822, 5.977], [6.62, 8.716, 9.586], [0.037, 2.566, 6.792], [9.871, 8.162, 11.271], [3.437, 4.273, 8.211], [8.781, 5.114, 12.287], [1.665, 0.792, 5.824], [3.471, 9.084, 11.288], [6.27, 0.794, 10.323], [1.586, 2.216, 6.586], [7.296, 4.695, 10.062], [1.686, 7.569, 19.078], [2.336, 8.826, 7.322], [7.197, 10.309, 9.459], [2.001, 3.328, 10.277], [7.77, 0.373, 6.425], [4.191, 5.452, 5.952], [3.932, 4.063, 14.056], [1.474, 7.513, 7.799], [4.965, 2.358, 12.116], [8.383, 5.905, 6.246], [7.542, 0.557, 8.02], [5.347, 9.317, 7.772], [9.937, 8.491, 6.036], [5.214, 8.133, 8.887], [2.143, 9.734, 5.961], [0.168, 3.479, 11.999], [1.06, 9.725, 13.359], [4.113, 8.175, 10.052], [0.16, 9.656, 14.739], [5.153, 6.782, 7.972], [8.458, 3.424, 8.111], [2.164, 2.114, 12.781], [2.932, 2.97, 9.026], [3.818, 0.141, 10.995], [5.375, 6.476, 6.375], [7.423, 6.927, 11.171], [8.534, 5.994, 7.871], [3.903, 8.751, 12.785], [9.028, 3.075, 6.613], [5.978, 2.622, 14.493], [9.866, 4.945, 9.875], [8.937, 9.77, 6.126], [0.794, 6.084, 11.696], [9.098, 7.178, 5.499], [3.725, 9.862, 5.52], [1.899, 6.135, 7.019], [8.494, 9.823, 10.368], [8.52, 4.809, 8.982], [8.154, 8.385, 11.261], [2.922, 4.879, 6.78], [5.168, 9.394, 6.144], [10.449, 7.977, 7.49], [7.556, 9.065, 14.275], [0.84, 8.941, 5.257], [6.172, 4.684, 12.528], [0.537, 0.61, 15.422], [7.553, 8.916, 12.645], [1.288, 2.455, 11.458], [6.382, 10.398, 5.711], [2.355, 1.893, 7.972], [0.852, 7.472, 10.861], [4.286, 2.297, 9.598], [5.297, 3.463, 13.289], [8.192, 1.866, 5.917], [4.841, 1.406, 10.814], [2.261, 3.598, 5.988], [1.344, 7.13, 9.358], [8.988, 4.465, 5.762], [10.174, 4.903, 11.484], [7.333, 5.338, 11.579], [4.05, 2.46, 22.318], [1.741, 9.527, 17.422], [2.761, 4.214, 22.688], [5.865, 7.736, 16.893], [1.385, 4.212, 21.218], [0.263, 9.463, 20.921], [8.042, 5.956, 20.727], [8.037, 9.458, 20.727], [4.413, 5.685, 16.602], [4.047, 9.46, 22.319], [9.429, 0.72, 18.973], [5.516, 5.962, 20.92], [5.201, 7.711, 22.739], [6.91, 5.865, 17.111], [2.789, 9.461, 20.735], [5.734, 4.194, 17.403], [6.867, 7.883, 15.114], [0.356, 4.245, 17.417], [6.925, 2.51, 17.057], [8.007, 7.709, 22.679], [1.739, 0.819, 19.163], [9.682, 9.494, 17.174], [1.384, 7.714, 21.22], [6.632, 9.625, 17.167], [2.756, 0.711, 22.69], [3.2, 9.438, 18.674], [1.507, 4.101, 15.297], [4.053, 5.96, 22.316], [6.975, 0.764, 19.162], [6.636, 4.212, 21.213], [4.198, 0.616, 18.217], [10.448, 7.713, 22.743], [5.203, 4.211, 22.74], [2.759, 7.714, 22.691], [2.904, 6.767, 14.368], [1.654, 4.22, 18.986], [9.296, 9.46, 22.311], [2.793, 5.964, 20.734], [0.265, 2.463, 20.922], [5.512, 9.463, 20.923], [4.22, 4.194, 18.781], [9.297, 2.462, 22.311], [2.972, 8.78, 14.554], [0.364, 0.682, 17.564], [5.199, 0.712, 22.742], [3.166, 2.35, 18.583], [8.006, 0.714, 22.676], [10.446, 0.712, 22.74], [0.405, 7.793, 17.44], [3.551, 0.493, 14.893], [8.008, 4.214, 22.689], [6.906, 7.728, 18.943], [6.629, 0.713, 21.21], [8.039, 2.47, 20.728], [8.124, 9.541, 18.615], [0.268, 5.964, 20.927], [10.45, 4.21, 22.742], [0.803, 1.068, 10.803], [1.382, 0.712, 21.218], [9.297, 5.96, 22.314], [9.39, 4.255, 18.861], [4.294, 2.713, 16.654], [6.631, 7.712, 21.21], [1.9, 5.989, 16.968], [3.113, 5.978, 18.582], [1.82, 2.257, 17.087], [9.44, 0.696, 12.721], [2.791, 2.459, 20.736], [8.328, 6.027, 18.601], [5.513, 2.463, 20.922], [8.278, 2.419, 18.649], [6.872, 4.167, 19.086], [9.138, 9.201, 14.595], [6.768, 10.465, 14.605], [9.845, 5.995, 17.081], [0.992, 8.393, 15.398], [2.318, 2.178, 14.875], [10.439, 10.294, 11.827], [4.247, 7.69, 18.47], [9.421, 7.74, 18.872], [4.274, 8.707, 16.013], [3.038, 5.364, 15.328], [1.86, 8.709, 11.186], [5.652, 0.998, 16.002], [9.808, 2.49, 17.166]]}, "structure_after_r2SCAN": {"cell_angstrom": [10.5, 10.5, 28.0], "elements": "O O O O O O O O Si O Si O O O Si O Si O O Si O Si O O Si Si Si O O O Si O O O Si O Si O O O Si O O O O O O O O Si Si Si Si O Si O O O O Si O O Si O Si O Si O O O Si Si Hf O O Hf Hf O O O O Hf O O O O O Hf O Hf O O O O Hf O O Hf O Hf O Hf O O O O O O Hf O O O O Hf Hf Hf O Hf O O Hf O O O Hf O Hf O O O Hf Hf O O Hf O Hf O O O Hf O Hf O O O O O Pa Ti O O O Ti O Pa O", "tags": "0010101011011011001010000001111001010101011010001010001011110011101010112121222212122121111211212112121222112222121121221121221221221121111212111111111111111", "positions_angstrom": [[5.346, 7.885, 5.576], [6.791, 5.822, 5.977], [6.725, 8.595, 9.433], [0.037, 2.566, 6.792], [9.889, 7.94, 10.779], [3.437, 4.273, 8.211], [8.894, 5.307, 12.244], [1.665, 0.792, 5.824], [3.49, 9.148, 11.342], [6.164, 0.621, 10.246], [1.586, 2.216, 6.586], [7.324, 4.838, 10.067], [2.509, 7.659, 18.748], [2.336, 8.826, 7.322], [7.145, 10.218, 9.37], [1.95, 3.339, 10.219], [7.77, 0.373, 6.425], [4.191, 5.452, 5.952], [4.273, 3.913, 13.955], [1.474, 7.513, 7.799], [5.148, 2.235, 12.103], [8.383, 5.905, 6.246], [7.542, 0.557, 8.02], [5.347, 9.317, 7.772], [9.937, 8.491, 6.036], [5.214, 8.133, 8.887], [2.143, 9.734, 5.961], [0.268, 3.602, 12.091], [0.426, 10.034, 12.843], [4.212, 8.265, 10.115], [0.459, 9.721, 14.407], [5.153, 6.782, 7.972], [8.458, 3.424, 8.111], [2.198, 1.989, 12.546], [2.932, 2.97, 9.026], [3.682, 0.204, 10.937], [5.375, 6.476, 6.375], [7.288, 7.063, 11.362], [8.534, 5.994, 7.871], [4.02, 9.018, 12.832], [9.028, 3.075, 6.613], [6.45, 2.583, 14.365], [9.892, 4.907, 9.858], [8.937, 9.77, 6.126], [0.93, 6.098, 11.661], [9.098, 7.178, 5.499], [3.725, 9.862, 5.52], [1.899, 6.135, 7.019], [8.46, 9.838, 10.299], [8.52, 4.809, 8.982], [8.341, 8.313, 11.143], [2.922, 4.879, 6.78], [5.168, 9.394, 6.144], [10.449, 7.977, 7.49], [7.979, 9.069, 14.204], [0.84, 8.941, 5.257], [6.342, 4.643, 12.502], [1.162, 0.585, 15.083], [8.292, 9.084, 12.576], [1.175, 2.467, 11.358], [6.382, 10.398, 5.711], [2.355, 1.893, 7.972], [0.965, 7.484, 10.82], [4.297, 2.351, 9.631], [5.653, 3.333, 13.203], [8.192, 1.866, 5.917], [4.821, 1.359, 10.777], [2.261, 3.598, 5.988], [1.551, 7.174, 9.345], [8.988, 4.465, 5.762], [10.268, 4.974, 11.458], [7.418, 5.431, 11.59], [4.913, 2.428, 22.028], [2.633, 9.434, 16.819], [3.624, 4.181, 22.398], [6.654, 7.753, 16.788], [2.247, 4.18, 20.928], [1.125, 9.431, 20.632], [8.905, 5.924, 20.438], [8.899, 9.425, 20.437], [5.069, 5.545, 16.384], [4.909, 9.428, 22.029], [10.262, 0.733, 18.699], [6.378, 5.929, 20.63], [6.063, 7.678, 22.449], [7.623, 5.866, 16.878], [3.651, 9.429, 20.446], [6.504, 4.158, 17.163], [7.294, 7.767, 14.832], [1.115, 4.212, 17.128], [7.665, 2.474, 16.792], [8.869, 7.677, 22.39], [2.559, 0.676, 18.808], [10.567, 9.467, 17.006], [2.246, 7.681, 20.93], [7.536, 9.546, 16.903], [3.618, 0.679, 22.4], [3.99, 9.353, 18.276], [2.005, 4.154, 15.109], [4.915, 5.928, 22.026], [7.802, 0.732, 18.855], [7.498, 4.18, 20.923], [5.008, 0.604, 18.005], [11.31, 7.681, 22.453], [6.065, 4.179, 22.451], [3.621, 7.681, 22.401], [3.728, 6.946, 14.449], [2.483, 4.152, 18.68], [10.158, 9.428, 22.021], [3.655, 5.932, 20.445], [1.127, 2.431, 20.632], [6.374, 9.431, 20.633], [5.051, 4.18, 18.616], [10.16, 2.43, 22.022], [3.536, 8.984, 14.784], [1.156, 0.669, 17.269], [6.061, 0.68, 22.453], [3.937, 2.353, 18.319], [8.868, 0.681, 22.386], [11.308, 0.68, 22.45], [1.134, 7.731, 17.148], [4.064, 0.598, 14.837], [8.871, 4.182, 22.399], [7.742, 7.706, 18.699], [7.491, 0.68, 20.921], [8.902, 2.438, 20.438], [8.98, 9.523, 18.36], [1.13, 5.932, 20.637], [11.312, 4.178, 22.452], [0.35, 1.28, 10.65], [2.244, 0.68, 20.928], [10.159, 5.928, 22.024], [10.196, 4.22, 18.585], [5.059, 2.715, 16.561], [7.494, 7.68, 20.92], [2.612, 5.977, 16.768], [3.916, 5.918, 18.345], [2.571, 2.246, 16.786], [8.762, 1.431, 12.443], [3.653, 2.426, 20.446], [9.112, 5.971, 18.314], [6.375, 2.431, 20.632], [9.058, 2.388, 18.344], [7.71, 4.142, 18.799], [9.438, 9.383, 14.798], [7.022, 10.363, 14.421], [10.575, 5.962, 16.774], [1.461, 8.484, 14.838], [2.741, 2.238, 14.546], [9.651, 10.807, 11.69], [5.072, 7.586, 18.27], [10.245, 7.663, 18.604], [5.049, 8.969, 16.165], [3.646, 5.409, 15.179], [1.972, 8.595, 11.363], [6.222, 0.954, 15.923], [10.57, 2.446, 16.862]]}, "run_times": ["melt and quench of 2 cells with the learned potential PET-MAD, 64 runs (157 atoms): 2,881 to 5,072 s each on 4 vCPUs (AMD EPYC, Intel Xeon).", "r²SCAN relaxation, 128 runs (157 atoms): 194 to 1,286 s each on 16 vCPUs (AMD EPYC, Intel Xeon).", "HSE06 single point, 4 runs (157 atoms): 409 to 692 s each on 16 vCPUs (AMD EPYC)."]}